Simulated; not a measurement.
{"formula": "Fe2AlGe", "space_group": "Fm-3m", "property": "magnetic ordering temperature, exchange couplings and magnons", "method": {"name": "r²SCAN linear response, with a classical Monte Carlo", "program": "The DFT code and UppASD 6.0.2"}, "notes": ["The spins are turned slightly, with all the electrons free to relax, and the energy is mapped on E = −Σ J e·e over pairs of unit vectors, so a positive J favours parallel spins.", "The Curie–Weiss temperature is much rougher than an ordering temperature, and can have the wrong sign where couplings compete.", "A coupling's neighbours are the number of such pairs that an atom of its first site has, on average.", "The remaining notes are on the crystal's structure and ground state.", "r²SCAN puts the magnetic metals Cr, Fe and Co too low in energy beside many of their compounds, so one that has been made can seem unstable, most of all where that element is among its competing phases.", "r²SCAN can give a metal moments that are too large, or that the real one lacks, and can choose the wrong order."], "caution": "Some of these results are doubtful; see the notes after them.", "structure": {"cell": {"a": 5.722}, "sites": [["Fe", "8c", 0.25, 0.25, 0.25], ["Al", "4a", 0, 0, 0], ["Ge", "4b", 0.5, 0.5, 0.5]], "relaxed_in": "r²SCAN", "starting_structure": "a calculated one from the Materials Project"}, "values": {"neel_temperature_K": 358, "mean_field_temperature_K": 696, "curie_weiss_temperature_K": -1360, "model_keeps_the_order": true, "magnon_bandwidth_meV": 324, "fastest_magnon_speed_km_per_s": 69, "mean_spins_with_what_they_induce_μB": {"Fe": 1.03}, "chief_couplings": [{"pair": "Fe–Fe", "distance_Å": 2.86, "neighbours": 6, "spins": "opposed", "J_meV": -49.7}, {"pair": "Fe–Fe", "distance_Å": 4.05, "neighbours": 12, "spins": "parallel", "J_meV": -8.2}, {"pair": "Fe–Fe", "distance_Å": 4.96, "neighbours": 4, "spins": "opposed", "J_meV": 4.5}, {"pair": "Fe–Fe", "distance_Å": 4.96, "neighbours": 4, "spins": "opposed", "J_meV": -0.2}, {"pair": "Fe–Fe", "distance_Å": 5.72, "neighbours": 6, "spins": "parallel", "J_meV": -8.4}, {"pair": "Fe–Fe", "distance_Å": 6.4, "neighbours": 24, "spins": "opposed", "J_meV": -0.7}, {"pair": "Fe–Fe", "distance_Å": 7.01, "neighbours": 24, "spins": "parallel", "J_meV": 1.6}]}, "ground_state": {"method": "r²SCAN", "program": "dft", "energy_above_hull_meV_per_atom": 198, "magnetic_order": "antiferromagnetic"}, "notes_on_the_results": {"notes": ["The state that began with all its spins parallel has moments of quite other sizes, and lies 15 meV per spin above this order in r²SCAN, which is far less than in the model. So its spins don't follow the model, and none of these values can be relied on.", "In this calculation it is a metal.", "All of one atom's couplings add up to: Fe +180 meV. In such a sum each counts as positive where it favours this order. The model fades them out between 12 and 24 Å, and each sum is of the faded ones, though the chief couplings are given whole. In the model, parallel spins lie 265 meV per spin above this order, with the structure held.", "In the model this order is stable against every small turn, so no spiral, canting or other order lies lower.", "Moments this small change their size as they turn, which the model leaves out, so the temperatures may be wrong by a factor of two or more. Couplings that oppose this order cancel 56% of those that favour it. The Monte Carlo's figure is sensitive to errors in that share.", "The magnons are from linear spin-wave theory without anisotropy. The higher magnons would be broadened by the electrons' spin flips. The model holds these small moments at a fixed size, so its magnons may be far off.", "The response is on a k-mesh of 1,728 points, with a smearing of 0.1 eV.", "A metal's distant couplings converge slowly. In our test on 142 metals of up to 16 atoms, by the force theorem, a k-mesh 1.5 times as fine, with the couplings faded out by 36 Å, changed the mean-field temperature by a median 1%. It changed those stiffnesses and magnon speeds that we would give as values by a median 3%, and one in ten by over 14%, and it reversed the order's stability against small turns in 9 of the metals."]}, "run_times": {"this_property": ["r²SCAN single point (4 atoms, 7×7×7 k-mesh, spin-polarised, light settings): 7 s on 4 vCPUs (AMD EPYC).", "r²SCAN single point with exchange couplings (4 atoms, 12×12×12 k-mesh, spin-polarised): 4.1 min on 4 vCPUs (Intel Xeon).", "UppASD, classical Heisenberg Monte Carlo temperature scan with the model's ground state and spin waves (2 spins and 2,516 couplings per cell, supercells of some thousands of spins): 8.5 min on 4 vCPUs (AMD EPYC).", "Together these used 51 vCPU-minutes."]}}